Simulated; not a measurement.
{"formula": "Nb2PS10", "space_group": "P2_12_12", "property": "point defect", "of": {"defect": "interstitial H"}, "method": {"name": "r²SCAN+rVV10 supercell at one k-point, searched from several starting structures in PBEsol, corrected for its size, and set against HSE06's band edges", "program": "VASP 6.6.1, with our DFT code for the band edges and the permittivity, and pydefect 0.10.1 for the correction", "known_error": "Hydrogen's levels were 0.07 eV from measured ones on average in eight semiconductors; formation energies were 0.5 eV off for Schottky and Frenkel pairs, nearly all in halides, and a like calculation of neutral oxygen vacancies was 0.8 eV off."}, "notes": ["Charges from +1 to −1 were calculated, in a supercell of 104 atoms whose images lie 14.4 Å apart. There, at one mean-value k-point, away from Γ, VASP relaxed 14 defect structures with PBEsol, and then, with r²SCAN+rVV10, the best at each charge that the defect held. A relaxation stops, often at its first step in the second functional, once it is predicted to gain under 4 meV more in the first or 8 meV in the second, and that gain is counted. One that runs out of steps may have up to 50 meV left. The size correction (after Kumagai and Oba) uses a static permittivity of 4.8 to 7.5 by axis.", "Only its likeliest places were calculated, so a lower one may have been missed. Only the nearest neighbours are listed, so longer bonds may be left out.", "The remaining notes are on the crystal's structure and ground state.", "The gap in r²SCAN+rVV10 is typically 20 to 30% too narrow, by our tests."], "values": {"host_band_gap_eV": 2.36, "stable_charges": [1, -1], "further_charges_may_be_stable": true, "transition_levels": [{"charges": "+1/-1", "above_valence_band_eV": 0.37, "below_conduction_band_eV": 1.99}], "formation_energy_with_fermi_level_at_valence_band_top_eV": {"+1": 0.89, "-1": 1.64}, "formation_energy_with_fermi_level_in_mid_gap_eV": 0.46, "growth_for_these_energies": {"favours_the_defect": "most", "chemical_potentials_from_elements_at_0_K_eV": {"H": -0.71}, "in_equilibrium_with": ["H₂ gas at 1000 K and 1 bar"]}}, "structure": {"cell": {"a": 12.991, "b": 13.84, "c": 7.195}, "sites": [["Nb", "4c", 0.0827, 0.2457, 0.4394], ["Nb", "4c", 0.2093, 0.748, 0.4314], ["P", "4c", 0.0571, 0.6539, 0.1226], ["S", "4c", 0.0601, 0.6187, 0.3997], ["S", "4c", 0.0663, 0.8128, 0.6464], ["S", "4c", 0.0655, 0.8765, 0.3901], ["S", "4c", 0.0716, 0.5327, 0.9455], ["S", "4c", 0.0736, 0.2718, 0.0804], ["S", "4c", 0.1508, 0.357, 0.6815], ["S", "4c", 0.1704, 0.1074, 0.596], ["S", "4c", 0.1902, 0.7238, 0.0713], ["S", "4c", 0.2001, 0.3869, 0.4196], ["S", "4c", 0.2211, 0.1325, 0.3328]], "relaxed_in": "r²SCAN+rVV10", "starting_structure": "a measured one from the Crystallography Open Database"}, "ground_state": {"method": "r²SCAN+rVV10", "program": "our DFT code", "energy_above_hull_meV_per_atom": 0, "magnetic_order": "none"}, "notes_on_the_results": {"notes": ["Aligned by the mean electrostatic potential, HSE06's valence-band top lies 0.38 eV below r²SCAN+rVV10's, and its conduction-band bottom 0.32 eV above r²SCAN+rVV10's, whose gap is 1.65 eV with the supercell's settings. Unless it is said below, a deep level stays put while those edges move, so its depth changes by that edge's shift.", "The level (+1/−1) is where those two charges cross, but the charge 0 may be stable between them, since no state was found that holds its hole, but with a calculated band mass of 2.2 free-electron masses that would be bound too tightly for a hydrogen-like model. The charge of +1 may not be stable at all, since the state at a charge of 0 may lie lower.", "At a charge of +1, it has 1 S at 1.36 Å. At a charge of −1, it has 2 S at 1.58 to 1.65 Å.", "These further numbers aren't settled. By r²SCAN+rVV10's own states, at +1, 0 and −1, (0/−1) lies 0.43 eV inside the valence band.", "H₂ is taken as no richer than at 1000 K and 1 bar, and all else is at 0 K. Steam and hydrogen's other gaseous compounds are counted only as solids at 0 K, so in a crystal that hydrogen reduces easily the true formation energy is higher. With the Fermi level less than 0.72 eV below the conduction-band bottom its energy is below zero, so it would form until it had pushed the Fermi level back."]}, "run_times": {"this_property": ["Our DFT code, r²SCAN single point (52 atoms, 8 k-points): 29 s on 4 vCPUs (Intel Xeon 6975P-C).", "Our DFT code, r²SCAN single point (52 atoms, 32 k-points): 21 s on 16 vCPUs (AMD EPYC).", "Our DFT code, r²SCAN single point with band energies, 2 runs (52 atoms, 8 k-points): 4 s (bands at 36 k-points) and 5 s (bands at 52 k-points) on one H100 GPU.", "Our DFT code, r²SCAN single point with band energies, 4 runs (52 atoms): from 34 s (16 k-points, bands at 4 k-points) to 1.9 min (8 k-points, bands at 8 k-points) on 4 vCPUs, summing to 4.8 min.", "Our DFT code, HSE06 single point with band energies (52 atoms, 4 k-points, bands at 3 k-points): 6.0 min on 32 vCPUs (AMD EPYC).", "Our DFT code, r²SCAN DFPT Γ-point phonons, permittivity and Born charges with their ground state (52 atoms, 16 k-points, further k-points of its own for the field's response): 8.5 min on 16 vCPUs (AMD EPYC).", "pydefect, finite-size charge corrections, 14 runs: 2 to 3 s each on 4 vCPUs (AMD EPYC), summing to 31 s.", "Its runs, timed or not, include those on the perfect crystal, and any on an element, but not those behind its hull of competing phases."]}}